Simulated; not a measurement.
{"subject": "A step of wet etching: the Si–O bond of Si(OH)₃–OSi(OH)₃, attacked in water by water, with 2 further water molecules", "context": "The cluster is a free molecule that stands for one site of SiO₂, with no lattice to hold it. The etchant is met in rinses and every aqueous bath. Clusters and etchants are crossed systematically, so this needn't be a workable etch, and one step's rate isn't a film's etch rate.", "cluster_smiles": "O[Si](O)(O)[O:2][Si:1](O)(O)O", "etchant_smiles": "[OH2:3]", "numbered_atoms": "1 is the centre, 2 leaves it, and 3 or an atom like it attacks. Protons on N, O, S and halogens are free to move, so the names are of the starting forms.", "total_charge": 0, "method": {"search": "A learned potential (OrbMol-v2), with a correction for the solvent that we fitted to DFT, searched at random for the complexes, intermediates and saddles, with protons passing directly or by way of the other molecules. It kept only paths on which the named etchant breaks the named bond, though a water may bind the centre too, and which leave the cluster's other bonds whole. So an attack by another of the molecules, on another bond or on a capping group may be faster. Most of that search ran on a quicker network that we taught to copy the potential, which then refined the lowest. All structures are closed shells, so no path by way of radicals, or of the solid's own electrons and holes, was searched.", "structures_and_vibrations": "B3LYP-D4 in PySCF, in a C-PCM continuum of water with SMD's radii (but at least 2 Å for metals), then converged the lowest candidates, followed each saddle downhill to both its ends by relaxations in short steps, and gave the vibrations, by differences of its forces. Its basis is def2-SVP on H to F, and def2-TZVP on heavier atoms without the main groups' f functions, with diffuse functions on N, chalcogens and halogens. Every structure, vibration and energy here is from DFT or beyond. ", "energies": "Final energies are single points by PySCF, in the def2-TZVPD basis with density fitting, in SMD's continuum of water at 25 °C, with SMD18's radii for Br and I and at least 2 Å for each metal. Elements past Kr have def2's scalar-relativistic core potentials, and there is no other relativity, no spin–orbit coupling and no counterpoise correction. The second continuum is C-PCM, with 1.2 times the van der Waals radii (1.32 Å for H, and at least 2.4 Å for metals) and no surface tensions. The values in a vacuum are on the same structures. There most ions with two or more negative charges don't bind their last electrons, which only the basis holds in. CCSD(T) is a composite estimate of its basis limit in a vacuum, with ωB97M-V's solvation energy added: Hartree–Fock in quadruple zeta, MP2's correlation extrapolated from triple and quadruple zeta (both by PySCF), and Psi4's DLPNO-CCSD(T) less its local MP2 in triple zeta, with its normal cut-offs, but for a tight one on pairs and looser ones on triples. The bases are jun-cc-pV(n+d)Z for H, B to F and Al to Cl, cc-pwCVnZ for the d block, and aug-cc-pwCVnZ less its highest diffuse shell for the heavier p block, with core potentials from Cu on. The d block's outer cores and the heavier p block's d shells are correlated, and other cores are frozen. On 14 small reactions of ours, the local approximation was 0.014 eV (0.6% of their mean size) from canonical CCSD(T) on average, and at most 0.04 eV (3%), and bound every complex a little too weakly.", "charges_and_bond_orders": "Charges, Wiberg's bond orders (both in intrinsic atomic orbitals) and frontier levels are ωB97M-V's in SMD. Atoms are numbered by their lines in that point's own structure, and angles are in degrees.", "free_energies": "A free energy adds to each method's energy the zero-point and thermal terms of a rigid rotor and harmonic oscillator, with Grimme's free-rotor entropy for soft modes, at 1 mol/L. Each state is the lowest arrangement that was found for it, with no symmetry number or entropy of conformers, so values are for one bond. Changes of conformer and of hydrogen bonds, the moves of protons away from an intermediate's centre or within the reactants' and products' complexes, and a metal's uptake of water are all taken to be fast.", "barriers_and_rates": "The barrier is the largest rise in free energy along the path, from the separate reactants, their complex, or any intermediate that is reached before that rise's top. B3LYP-D4, with estimated thermal terms, judges which minima off the path are so reached. But where such a minimum seemed deep enough to raise the barrier, and its way in lay within about 30 kJ/mol of that top, ωB97M-V at 25 °C settles it for all methods. Every method's barrier is along the path that is lowest by ωB97M-V, which needn't be its own lowest. Rates are Eyring's, with no tunnelling or recrossing. The continuum is that of pure water at 25 °C at every temperature, which is a rough stand-in for a hot or concentrated bath, and its own entropy is counted in the energy. Bringing molecules together costs a gas's entropy here, so a barrier from the separate reactants probably grows too fast with temperature, by roughly 15 kJ/mol in 100 K, and these rates give no reliable activation energy."}, "known_errors": "These calculations missed their check against measurements, in every method. On 31 measured rates of molecules in water, ωB97M-V's barriers are 13 kJ/mol (17%) off on average, which is over a hundredfold in rate. It orders 49 of 53 clearly different pairs of molecules' rates rightly, but its differences are about as far off as the measured ones are large. Against 19 etch rates of Si, Ge and their compounds, each taken as one site's barrier, it's 27 kJ/mol (30%) off, and orders only 16 of 21 clear pairs rightly, so it doesn't predict selectivities. Its 22 activation energies are 30 kJ/mol (51%) too low on average. No molecule tested an oxidation, fluoride's attack on Si, or any bond of Si or Ge but Si–O, and nothing tested HfO₂, ZrO₂, a low-k film or any III–V compound but AlN. For Si–O bonds, ωB97M-V's barriers are 13 kJ/mol (19%) too high on average for four methylsiloxanes with H₃O⁺ and OH⁻, but 30 (30%) too low against six etch rates of silica. In our own tests, three new searches in place of the one, with an earlier and less thorough way of following them up, moved 102 barriers by 4 kJ/mol (6%) on average, 13 of them by over 10, and by at most 26. Converging and vibrating the structures again in a triple-zeta basis on every atom moved 21 smaller cases' barriers by 1.2 kJ/mol (1.4%) on average, and by at most 4. The forces leave out the grid's response. Adding it, on a finer grid, moved 34 structures' free energies by 0.3 kJ/mol on average (0.4% of a typical barrier), and by at most 3.", "separate_reactants": {"about": "The zero of every level is the cluster alone at 1 mol/L, and the etchant together with its waters at 18.4 mol/L, which is pure water's 55.3 shared among such clusters, each in the continuum.", "cluster": {"centre": "Si6", "centre's_charge": 1.98, "centre's_neighbours": [{"atoms": "Si6–O5", "group": "O(Si), which leaves", "length_ang": 1.624, "bond_order": 0.7, "charge": -1.03, "hydrogen_bonds_accepted": 0}, {"atoms": "Si6–O7", "group": "OH", "length_ang": 1.631, "bond_order": 0.75, "charge": -0.92, "hydrogen_bonds_accepted": 0, "angle_from_the_leaving_atom": 113}, {"atoms": "Si6–O8", "group": "OH", "length_ang": 1.633, "bond_order": 0.75, "charge": -0.92, "hydrogen_bonds_accepted": 0, "angle_from_the_leaving_atom": 106}, {"atoms": "Si6–O9", "group": "OH", "length_ang": 1.634, "bond_order": 0.76, "charge": -0.92, "hydrogen_bonds_accepted": 0, "angle_from_the_leaving_atom": 110}], "highest_filled_eV": -11.518, "lowest_empty_eV": 0.468}, "etchant_with_its_waters": {"molecules": "3 H₂O", "highest_filled_eV": -11.383}}, "mechanism": "associative: the centre takes a new group, and the bond breaks afterwards", "lowest_path_found": [{"point": "the reactants' complex", "molecules": "Si₂H₆O₇ + 3 H₂O", "free_energy_at_25_C_kJ_per_mol": {"ωB97M-V": 0.8, "PBE0-D3(BJ)": -5.8, "r²SCAN-D4": -7.8, "LC-ωPBE-D3(BJ)": 3.7, "ωB97M-V in C-PCM": -0.6}, "energy_without_thermal_terms_by_ωB97M-V_kJ_per_mol": -62.5, "centre": "Si6", "centre's_charge": 1.95, "centre's_neighbours": [{"atoms": "Si6–O5", "group": "O(Si), which leaves", "length_ang": 1.632, "bond_order": 0.7, "charge": -1.03, "hydrogen_bonds_accepted": 0}, {"atoms": "Si6–O7", "group": "OH", "length_ang": 1.637, "bond_order": 0.74, "charge": -0.91, "hydrogen_bonds_accepted": 1, "angle_from_the_leaving_atom": 109}, {"atoms": "Si6–O8", "group": "OH", "length_ang": 1.628, "bond_order": 0.77, "charge": -0.93, "hydrogen_bonds_accepted": 0, "angle_from_the_leaving_atom": 111}, {"atoms": "Si6–O9", "group": "OH", "length_ang": 1.632, "bond_order": 0.76, "charge": -0.91, "hydrogen_bonds_accepted": 0, "angle_from_the_leaving_atom": 110}], "imaginary_modes_counted_as_real_per_cm": ["17i"]}, {"point": "saddle 1", "what": "Between the two ends of its descents, Si6–O10 forms.", "unstable_mode_per_cm": "148i", "that_mode_mostly_changes": ["Si6–O10"], "free_energy_at_25_C_kJ_per_mol": {"ωB97M-V": 53.7, "PBE0-D3(BJ)": 55.5, "r²SCAN-D4": 50.3, "LC-ωPBE-D3(BJ)": 59.6, "ωB97M-V in C-PCM": 53.6}, "energy_without_thermal_terms_by_ωB97M-V_kJ_per_mol": -13.3, "note": "By ωB97M-V, with the thermal terms, it lies under a neighbouring minimum, and so is no barrier from that side.", "centre": "Si6", "centre's_charge": 1.91, "centre's_neighbours": [{"atoms": "Si6–O5", "group": "O(Si), which leaves", "length_ang": 1.639, "bond_order": 0.68, "charge": -1.02, "hydrogen_bonds_accepted": 0}, {"atoms": "Si6–O7", "group": "OH", "length_ang": 1.657, "bond_order": 0.72, "charge": -0.92, "hydrogen_bonds_accepted": 0, "angle_from_the_leaving_atom": 115}, {"atoms": "Si6–O8", "group": "OH", "length_ang": 1.69, "bond_order": 0.67, "charge": -0.94, "hydrogen_bonds_accepted": 0, "angle_from_the_leaving_atom": 101}, {"atoms": "Si6–O9", "group": "OH", "length_ang": 1.652, "bond_order": 0.73, "charge": -0.92, "hydrogen_bonds_accepted": 0, "angle_from_the_leaving_atom": 116}, {"atoms": "Si6–O10", "group": "OH₂", "length_ang": 2.248, "bond_order": 0.22, "charge": -0.74, "hydrogen_bonds_accepted": 0, "angle_from_the_leaving_atom": 85}]}, {"point": "intermediate 1", "what": "an adduct", "molecules": "Si₂H₈O₈ + 2 H₂O", "free_energy_at_25_C_kJ_per_mol": {"ωB97M-V": 56.7, "PBE0-D3(BJ)": 55.9, "r²SCAN-D4": 49.9, "LC-ωPBE-D3(BJ)": 61.2, "ωB97M-V in C-PCM": 55.4}, "energy_without_thermal_terms_by_ωB97M-V_kJ_per_mol": -19.9, "centre": "Si6", "centre's_charge": 1.89, "centre's_neighbours": [{"atoms": "Si6–O5", "group": "O(Si), which leaves", "length_ang": 1.654, "bond_order": 0.67, "charge": -1.03, "hydrogen_bonds_accepted": 0}, {"atoms": "Si6–O7", "group": "OH", "length_ang": 1.662, "bond_order": 0.73, "charge": -0.91, "hydrogen_bonds_accepted": 0, "angle_from_the_leaving_atom": 122}, {"atoms": "Si6–O8", "group": "OH", "length_ang": 1.728, "bond_order": 0.62, "charge": -0.91, "hydrogen_bonds_accepted": 1, "angle_from_the_leaving_atom": 94}, {"atoms": "Si6–O9", "group": "OH", "length_ang": 1.681, "bond_order": 0.68, "charge": -0.89, "hydrogen_bonds_accepted": 1, "angle_from_the_leaving_atom": 116}, {"atoms": "Si6–O12", "group": "OH₂", "length_ang": 1.981, "bond_order": 0.34, "charge": -0.7, "hydrogen_bonds_accepted": 0, "angle_from_the_leaving_atom": 84}]}, {"point": "saddle 2", "what": "Between the two ends of its descents, H24 moves from O9 to O12.", "unstable_mode_per_cm": "322i", "that_mode_mostly_changes": ["O12–H24", "O9–H24"], "free_energy_at_25_C_kJ_per_mol": {"ωB97M-V": 81.5, "PBE0-D3(BJ)": 75.9, "r²SCAN-D4": 67.7, "LC-ωPBE-D3(BJ)": 81.5, "ωB97M-V in C-PCM": 83.0}, "energy_without_thermal_terms_by_ωB97M-V_kJ_per_mol": 11.1, "note": "By ωB97M-V, with the thermal terms, it lies under a neighbouring minimum, and so is no barrier from that side.", "centre": "Si6", "centre's_charge": 1.89, "centre's_neighbours": [{"atoms": "Si6–O5", "group": "O(Si), which leaves", "length_ang": 1.742, "bond_order": 0.55, "charge": -1.04, "hydrogen_bonds_accepted": 0}, {"atoms": "Si6–O7", "group": "OH", "length_ang": 1.678, "bond_order": 0.72, "charge": -0.92, "hydrogen_bonds_accepted": 0, "angle_from_the_leaving_atom": 91}, {"atoms": "Si6–O8", "group": "OH", "length_ang": 1.699, "bond_order": 0.65, "charge": -0.88, "hydrogen_bonds_accepted": 2, "angle_from_the_leaving_atom": 91}, {"atoms": "Si6–O9", "group": "OH₂", "length_ang": 1.774, "bond_order": 0.51, "charge": -0.74, "hydrogen_bonds_accepted": 0, "angle_from_the_leaving_atom": 86}, {"atoms": "Si6–O10", "group": "OH", "length_ang": 1.734, "bond_order": 0.61, "charge": -0.96, "hydrogen_bonds_accepted": 0, "angle_from_the_leaving_atom": 176}], "other_changing_bonds": [{"atoms": "O9–H24", "length_ang": 1.149, "bond_order": 0.47}, {"atoms": "O12–H24", "length_ang": 1.284, "bond_order": 0.35}]}, {"point": "intermediate 2", "what": "an adduct", "molecules": "Si₂H₇O₈⁻ + H₃O⁺ + H₂O", "free_energy_at_25_C_kJ_per_mol": {"ωB97M-V": 88.4, "PBE0-D3(BJ)": 82.5, "r²SCAN-D4": 74.7, "LC-ωPBE-D3(BJ)": 89.1, "ωB97M-V in C-PCM": 93.6}, "energy_without_thermal_terms_by_ωB97M-V_kJ_per_mol": 9.2, "centre": "Si6", "centre's_charge": 1.87, "centre's_neighbours": [{"atoms": "Si6–O5", "group": "O(Si), which leaves", "length_ang": 1.765, "bond_order": 0.53, "charge": -1.04, "hydrogen_bonds_accepted": 0}, {"atoms": "Si6–O7", "group": "OH", "length_ang": 1.685, "bond_order": 0.7, "charge": -0.92, "hydrogen_bonds_accepted": 0, "angle_from_the_leaving_atom": 90}, {"atoms": "Si6–O8", "group": "OH", "length_ang": 1.712, "bond_order": 0.63, "charge": -0.87, "hydrogen_bonds_accepted": 2, "angle_from_the_leaving_atom": 90}, {"atoms": "Si6–O9", "group": "OH", "length_ang": 1.723, "bond_order": 0.6, "charge": -0.85, "hydrogen_bonds_accepted": 1, "angle_from_the_leaving_atom": 87}, {"atoms": "Si6–O10", "group": "OH", "length_ang": 1.748, "bond_order": 0.59, "charge": -0.96, "hydrogen_bonds_accepted": 0, "angle_from_the_leaving_atom": 179}]}, {"point": "saddle 3", "what": "Between the two ends of its descents, Si6–O5 breaks and H23 moves from O12 to O5.", "unstable_mode_per_cm": "364i", "that_mode_mostly_changes": ["O5–H23", "O12–H23"], "free_energy_at_25_C_kJ_per_mol": {"ωB97M-V": 88.5, "PBE0-D3(BJ)": 84.6, "r²SCAN-D4": 74.7, "LC-ωPBE-D3(BJ)": 89.4, "ωB97M-V in C-PCM": 92.9}, "energy_without_thermal_terms_by_ωB97M-V_kJ_per_mol": 23.5, "centre": "Si6", "centre's_charge": 1.87, "centre's_neighbours": [{"atoms": "Si6–O5", "group": "O(Si), which leaves", "length_ang": 1.872, "bond_order": 0.41, "charge": -0.94, "hydrogen_bonds_accepted": 1}, {"atoms": "Si6–O7", "group": "OH", "length_ang": 1.681, "bond_order": 0.67, "charge": -0.9, "hydrogen_bonds_accepted": 1, "angle_from_the_leaving_atom": 86}, {"atoms": "Si6–O8", "group": "OH", "length_ang": 1.742, "bond_order": 0.61, "charge": -0.96, "hydrogen_bonds_accepted": 0, "angle_from_the_leaving_atom": 177}, {"atoms": "Si6–O9", "group": "OH", "length_ang": 1.679, "bond_order": 0.7, "charge": -0.92, "hydrogen_bonds_accepted": 0, "angle_from_the_leaving_atom": 85}, {"atoms": "Si6–O10", "group": "OH", "length_ang": 1.695, "bond_order": 0.66, "charge": -0.88, "hydrogen_bonds_accepted": 1, "angle_from_the_leaving_atom": 86}], "other_changing_bonds": [{"atoms": "O5–H23", "length_ang": 1.273, "bond_order": 0.35}, {"atoms": "O12–H23", "length_ang": 1.151, "bond_order": 0.48}]}, {"point": "the products' complex", "molecules": "2 SiH₄O₄ + 2 H₂O", "free_energy_at_25_C_kJ_per_mol": {"ωB97M-V": 20.4, "PBE0-D3(BJ)": 12.3, "r²SCAN-D4": 10.4, "LC-ωPBE-D3(BJ)": 24.2, "ωB97M-V in C-PCM": 19.6}, "energy_without_thermal_terms_by_ωB97M-V_kJ_per_mol": -42.0, "centre": "Si6", "centre's_charge": 1.95, "centre's_neighbours": [{"atoms": "Si6–O5", "group": "OH(Si), which leaves", "length_ang": 4.508, "bond_order": 0, "charge": -0.94, "hydrogen_bonds_accepted": 0}, {"atoms": "Si6–O7", "group": "OH", "length_ang": 1.635, "bond_order": 0.75, "charge": -0.92, "hydrogen_bonds_accepted": 0}, {"atoms": "Si6–O8", "group": "OH", "length_ang": 1.623, "bond_order": 0.78, "charge": -0.94, "hydrogen_bonds_accepted": 0}, {"atoms": "Si6–O9", "group": "OH", "length_ang": 1.657, "bond_order": 0.69, "charge": -0.88, "hydrogen_bonds_accepted": 1}, {"atoms": "Si6–O12", "group": "OH", "length_ang": 1.626, "bond_order": 0.77, "charge": -0.94, "hydrogen_bonds_accepted": 0}], "imaginary_modes_counted_as_real_per_cm": ["5i"]}], "barrier": {"at_25_C_kJ_per_mol": {"ωB97M-V": 88.5, "PBE0-D3(BJ)": 90.4, "r²SCAN-D4": 82.5, "LC-ωPBE-D3(BJ)": 89.4, "ωB97M-V in C-PCM": 94.2}, "range_over_the_methods_kJ_per_mol": 11.7, "that_range_as_percent_of_ωB97M-V's_barrier": 13, "by_ωB97M-V_it_runs": "from the separate reactants to saddle 3", "its_parts_by_ωB97M-V_kJ_per_mol": {"energy_in_a_vacuum": -8.9, "the_continuum": 32.4, "zero_point_energy": 10.7, "thermal_enthalpy": -9.2, "minus_T_times_entropy": 63.5}, "the_same_rise_by_the_structures'_B3LYP-D4_kJ_per_mol": 93.0}, "rates": [{"celsius": 25, "barrier_by_ωB97M-V_kJ_per_mol": 88.5, "log10_of_the_rate_per_second_in_pure_water": {"ωB97M-V": -2.7, "PBE0-D3(BJ)": -3.0, "r²SCAN-D4": -1.7, "LC-ωPBE-D3(BJ)": -2.9, "ωB97M-V in C-PCM": -3.7}}, {"celsius": 80, "barrier_by_ωB97M-V_kJ_per_mol": 100.2, "log10_of_the_rate_per_second_in_pure_water": {"ωB97M-V": -2.0, "PBE0-D3(BJ)": -1.3, "r²SCAN-D4": 0.1, "LC-ωPBE-D3(BJ)": -2.1, "ωB97M-V in C-PCM": -2.7}}, {"celsius": 160, "barrier_by_ωB97M-V_kJ_per_mol": 117.5, "log10_of_the_rate_per_second_in_pure_water": {"ωB97M-V": -1.2, "PBE0-D3(BJ)": -0.7, "r²SCAN-D4": 0.4, "LC-ωPBE-D3(BJ)": -1.3, "ωB97M-V in C-PCM": -1.8}}], "net_reaction": {"about": "That bond's reaction with the neutral reagent, between separate molecules in the continuum with no explicit water, each at 1 mol/L but for water, which is pure. Against eight measured equilibria, ωB97M-V's net reactions are 28 kJ/mol (109%) too favourable for the four in which HF replaces a borate's OH, and 6 (47%) off on average for the rest.", "smiles": "O + O[Si](O)(O)O[Si](O)(O)O >> O[Si](O)(O)O + O[Si](O)(O)O", "free_energy_at_25_C_kJ_per_mol": {"ωB97M-V": 0.0, "PBE0-D3(BJ)": 0.2, "r²SCAN-D4": -0.7, "LC-ωPBE-D3(BJ)": 1.8, "CCSD(T)": 1.7, "ωB97M-V in C-PCM": 1.0}, "energy_without_thermal_terms_by_ωB97M-V_kJ_per_mol": 18.4}, "other_saddles_or_held_points": {"about": "These are the structures' own B3LYP-D4 energies, with no thermal terms, above the reactants' complex. None is on the paths above.", "list": [{"between": ["the products' complex", "an adduct"], "is_a_saddle": true, "energy_kJ_per_mol": 88.7, "changing_bonds_ang": ["O–Si 2.16"]}, {"between": ["the reactants' complex", "intermediate 2"], "is_a_saddle": true, "energy_kJ_per_mol": 97.8, "changing_bonds_ang": ["O–H 1.17", "O–H 1.55", "O–H 1.03", "O–H 1.25"]}, {"between": ["the products' complex", "intermediate 1"], "is_a_saddle": true, "energy_kJ_per_mol": 109.3, "changing_bonds_ang": ["O–H 1.61", "O–H 1.40", "O–H 1.02", "O–H 1.08"]}, {"between": ["intermediate 1", "an adduct"], "is_a_saddle": true, "energy_kJ_per_mol": 110.6, "changing_bonds_ang": ["O–H 1.59", "O–H 1.43", "O–H 1.02", "O–H 1.07"]}]}, "starts_in_the_search": 9756, "series": ["Si–OSi(OH)₃, with OH or F on the centre, in which what changes is the number of F groups on the centre", "Si(OH)–OSi(OH)₃, with OH or OSi(OH)₃ on the centre, in which what changes is the number of OSi(OH)₃ groups on the centre", "Si(OH)₃ bound to another Si through O, in which what changes is the group that leaves", "Si(OH)₃ bound to a glass's dopant through O, in which what changes is the group that leaves", "Si–OSi(OH)₃, with OH or CH₃ on the centre, in which what changes is the number of CH₃ groups on the centre", "M(OH)₃–OM(OH)₃, in which what changes is the element M", "M(OH)₃–OSi(OH)₃, in which what changes is the element M", "Si(OH)₃–OSi(OH)₃ with each etchant"], "structures_ang": {"the separate cluster": ["O -1.557 0.473 2.389", "Si -0.546 -0.387 1.442", "O -1.241 -1.705 0.764", "O 0.661 -0.760 2.476", "O -0.027 0.503 0.187", "Si 0.542 0.548 -1.333", "O -0.601 0.223 -2.450", "O 1.672 -0.627 -1.416", "O 1.112 2.045 -1.658", "H -2.380 0.815 2.008", "H -1.608 -2.391 1.341", "H 1.400 -1.299 2.157", "H -1.300 0.872 -2.620", "H 2.145 -0.771 -2.250", "H 1.728 2.463 -1.038"], "the reactants' complex": ["O -3.359 0.037 -1.056", "Si -1.909 0.297 -0.341", "O -1.893 -0.294 1.180", "O -1.758 1.916 -0.363", "O -0.717 -0.421 -1.201", "Si 0.888 -0.651 -1.379", "O 1.535 -1.081 0.062", "O 1.616 0.703 -1.916", "O 1.169 -1.860 -2.440", "O -0.205 -2.408 1.664", "O 0.837 2.691 -0.205", "O 1.774 1.146 1.811", "H -3.783 -0.826 -0.940", "H -1.328 -1.076 1.388", "H -0.847 2.294 -0.279", "H 0.983 -1.655 0.651", "H 1.421 1.531 -1.410", "H 0.855 -1.769 -3.352", "H -0.521 -3.275 1.361", "H 0.063 -2.540 2.588", "H 1.117 3.619 -0.214", "H 1.207 2.286 0.623", "H 1.751 0.324 1.273", "H 1.103 1.012 2.497"], "saddle 1": ["O -1.335 1.975 -0.678", "Si 0.113 1.794 0.093", "O -0.034 1.669 1.706", "O 1.048 3.123 -0.094", "O 0.753 0.488 -0.599", "Si 1.386 -1.025 -0.594", "O 1.661 -1.665 0.910", "O 2.961 -0.719 -1.123", "O 0.941 -2.009 -1.844", "O -0.680 -1.658 0.027", "O -2.507 -0.377 -1.572", "O -1.193 -0.628 2.574", "H -1.905 2.720 -0.433", "H -0.465 0.861 2.079", "H 1.232 3.438 -0.991", "H 2.603 -1.721 1.133", "H 3.409 0.035 -0.713", "H 1.610 -2.054 -2.544", "H -1.368 -1.266 -0.566", "H -0.907 -1.355 0.933", "H -2.310 -0.496 -2.513", "H -2.170 0.520 -1.351", "H -0.727 -1.085 3.293", "H -2.116 -0.562 2.867"], "intermediate 1": ["O -3.489 0.066 -0.361", "Si -1.963 0.564 -0.681", "O -1.945 2.195 -0.861", "O -1.571 -0.238 -2.044", "O -0.925 0.180 0.516", "Si 0.504 0.709 1.157", "O 0.692 0.940 2.792", "O 0.229 2.359 0.725", "O 1.868 0.464 0.204", "O 0.241 -2.916 -0.249", "O 1.051 -1.012 -2.035", "O 0.731 -1.191 1.667", "H -4.005 0.565 0.290", "H -1.179 2.584 -0.374", "H -0.624 -0.500 -2.152", "H 0.611 1.865 3.064", "H 0.925 3.004 0.911", "H 2.192 1.277 -0.215", "H 0.568 -2.405 -1.027", "H 0.798 -3.708 -0.206", "H 1.501 -0.479 -1.340", "H 1.644 -1.032 -2.800", "H 1.584 -1.413 2.075", "H 0.561 -1.877 0.945"], "saddle 2": ["O 1.997 -0.896 1.415", "Si 0.955 0.355 1.701", "O 1.773 1.356 2.709", "O -0.423 -0.135 2.451", "O 0.620 0.976 0.267", "Si -0.631 1.182 -0.927", "O -0.477 2.851 -0.860", "O -1.691 0.226 -0.006", "O 0.411 0.231 -2.004", "O -1.803 1.310 -2.198", "O -1.093 -2.547 -0.271", "O 1.352 -1.810 -1.084", "H 2.331 -1.430 2.151", "H 1.290 2.091 3.117", "H -1.171 -0.158 1.817", "H 0.192 3.141 -0.223", "H -2.595 0.222 -0.356", "H 0.009 0.043 -2.869", "H -1.754 2.133 -2.703", "H -1.374 -1.621 -0.104", "H 0.499 -2.255 -0.809", "H -1.107 -2.975 0.599", "H 1.775 -1.574 -0.223", "H 0.916 -0.715 -1.591"], "intermediate 2": ["O 1.965 -0.890 1.356", "Si 0.958 0.390 1.689", "O 1.820 1.327 2.720", "O -0.418 -0.092 2.448", "O 0.628 1.046 0.276", "Si -0.618 1.184 -0.966", "O -0.532 2.865 -0.879", "O -1.649 0.194 -0.024", "O 0.438 0.317 -2.015", "O -1.864 1.294 -2.187", "O -1.051 -2.525 -0.312", "O 1.310 -1.836 -1.007", "H 2.289 -1.458 2.072", "H 1.360 2.042 3.185", "H -1.159 -0.127 1.806", "H 0.135 3.164 -0.245", "H -2.556 0.188 -0.364", "H 0.041 0.165 -2.887", "H -1.815 2.098 -2.723", "H -1.351 -1.602 -0.130", "H 0.402 -2.253 -0.749", "H -1.082 -2.982 0.543", "H 1.711 -1.561 -0.125", "H 1.037 -0.947 -1.482"], "saddle 3": ["O 2.584 1.101 1.510", "Si 2.063 -0.052 0.469", "O 1.995 -1.545 1.139", "O 3.133 -0.137 -0.767", "O 0.565 0.289 -0.089", "Si -1.030 0.608 0.837", "O -0.066 0.929 2.175", "O -2.469 0.920 1.767", "O -1.324 1.766 -0.342", "O -1.442 -0.993 0.460", "O -1.379 -1.897 -2.097", "O 0.243 0.050 -2.478", "H 1.844 1.379 2.087", "H -0.229 0.817 -2.844", "H 3.402 0.682 -1.211", "H -0.573 1.136 2.973", "H -3.308 0.831 1.294", "H -2.148 2.252 -0.199", "H -1.424 -1.675 -1.129", "H 2.790 -1.897 1.566", "H -0.404 -0.743 -2.494", "H -0.955 -2.768 -2.146", "H 0.407 0.217 -1.351", "H -2.274 -1.267 0.872"], "the products' complex": ["O -3.684 -1.450 0.778", "Si -2.212 -0.837 0.410", "O -2.396 0.013 -0.995", "O -1.186 -2.091 0.235", "O -1.748 0.224 1.546", "Si 2.397 -0.480 -0.080", "O 3.943 -0.979 -0.262", "O 1.725 -0.153 -1.521", "O 1.469 -1.686 0.577", "O 0.135 2.090 1.005", "O -0.278 1.654 -1.629", "O 2.511 0.802 0.914", "H -3.743 -2.169 1.424", "H -2.674 -0.475 -1.786", "H 1.711 -2.019 1.455", "H 4.118 -1.807 -0.732", "H 0.997 0.518 -1.603", "H -0.214 -1.940 0.335", "H 0.015 2.967 1.399", "H -0.020 2.190 0.034", "H -0.396 2.239 -2.393", "H -1.112 1.138 -1.533", "H -1.050 0.909 1.374", "H 1.689 1.340 1.048"]}, "run_times": ["search by a learned potential (OrbMol-v2) plus a model of solvation (24 atoms): 538 s on 32 vCPUs (AMD EPYC).", "convergence of saddles, with the descents to their ends, by B3LYP-D4 in C-PCM water, in PySCF, 9 runs (24 atoms): 468 to 1,075 s each on 8 vCPUs (AMD EPYC, Intel Xeon).", "relaxation of the lowest candidates by B3LYP-D4 in C-PCM water, in PySCF, 5 runs (15 to 24 atoms): 273 to 427 s each on 8 vCPUs (AMD EPYC, Intel Xeon).", "vibrations by B3LYP-D4 in C-PCM water, in PySCF, 8 runs (15 to 24 atoms): 172 to 827 s each on 16 vCPUs (AMD EPYC, Intel Xeon).", "def2-TZVPD single points in PySCF, in four functionals in SMD water, and in ωB97M-V also in C-PCM and a vacuum, 15 runs (3 to 24 atoms): 18 to 1,094 s each on 4 vCPUs (AMD EPYC, Intel Xeon).", "search by a learned potential (OrbMol-v2) plus a model of solvation, 2 runs (9 to 15 atoms): 152 to 269 s each on 16 vCPUs (AMD EPYC).", "relaxation of the lowest candidates by B3LYP-D4 in C-PCM water, in PySCF, 3 runs (3 to 9 atoms): 17 to 83 s each on 4 vCPUs (AMD EPYC).", "vibrations by B3LYP-D4 in C-PCM water, in PySCF, 3 runs (3 to 9 atoms): 7 to 62 s each on 4 vCPUs (AMD EPYC, Intel Xeon).", "search by a learned potential (OrbMol-v2) plus a model of solvation, 2 runs (3 to 9 atoms): 10 to 208 s each on 4 vCPUs (AMD EPYC)."]}